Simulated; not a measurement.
{"series": "A free film of a compound in the phase monoclinic (P2₁/c) with (001) faces, 2 layers of cations thick, at its crystal's own lattice, with 2 × (H2O taken up) on each face of the cell", "what_changes": "the compound", "about": "These values are gathered from the members' own records, and the series may have further members that aren't given here. A pair of members is compared in the methods that have both. The methods disagree on it if two put it in opposite orders, each by more than any stated margin, and it's otherwise too close to tell if one is within that margin. Signs are counted likewise. A percentage is null where the mean size is within the margin. Agreement between methods doesn't show that they're right.", "quantities": [{"quantity": "the mean surface energy of its two faces, against free H2O at 0 K, in J/m²", "methods_and_checks": ["Single points, in VASP unless another code is named, on r²SCAN+rVV10 structures that the learned potential PET-MAD searched, at 0 K with static nuclei. One-shot HSE06 is HSE06's energy and levels on r²SCAN+rVV10's orbitals, without self-consistency. r²SCAN+rVV10's adsorption energies of water, with no vibrations, against 10 heats measured on oxides' powders: 39% off on average (our mark is 25%), and 10 are too large in size; the changes between them are 59% off (mark 50%), and 26 of 33 go the right way. This missed our marks. r²SCAN+rVV10's adsorption energies of water and ammonia, with no vibrations, against 6 from thermal desorption off single faces of TiO2 and MgO: 24% off on average (our mark is 25%), and 5 are too large in size; the changes between them are 40% off (mark 50%), and 6 of 6 go the right way. This met our marks. r²SCAN+rVV10's surface energies with water, against 7 measured on powders: 62% off on average (our mark is 25%), and 0 are too large in size; the changes between them are 92% off (mark 50%), and 13 of 17 go the right way. This missed our marks. A search with twice the effort, from another seed, found a lower form, by over 0.02 J/m², in 3 of 34 films with an ending or moved ions that keep their phase. The largest gain was 0.09 J/m², or 8% of their mean surface energy. The records give the forms so found, but a film with no such start may have missed as much."], "members": [{"member": "HfO2", "note": "The bare film that its change counts from is only metastable, 0.49 J/m² over one that has left the phase, in r²SCAN+rVV10.", "r²SCAN+rVV10": -0.046, "r²SCAN": -0.083, "PBEsol": -0.141, "LDA": -0.407, "one-shot HSE06": 0.04, "HSE06": 0.034}, {"member": "ZrO2", "note": "The bare film that its change counts from is only metastable, 0.43 J/m² over one that has left the phase, in r²SCAN+rVV10.", "r²SCAN+rVV10": -0.063, "r²SCAN": -0.093, "PBEsol": -0.136, "LDA": -0.386, "one-shot HSE06": 0.029, "HSE06": 0.024}, {"member": "Hf0.5Zr0.5O2", "note": "The bare film that its change counts from is only metastable, 0.45 J/m² over one that has left the phase, in r²SCAN+rVV10.", "r²SCAN+rVV10": -0.057, "r²SCAN": -0.09, "PBEsol": -0.14, "LDA": -0.397, "one-shot HSE06": 0.033, "HSE06": 0.028}], "agreement": {"margin": 0.02, "all methods": {"on_each_member's_sign": {"agree": 0, "disagree": 3}, "on_each_pair's_order": {"agree": 0, "disagree": 0, "too_close_to_tell": 3}}, "r²SCAN against r²SCAN+rVV10": {"on_each_member's_sign": {"agree": 3, "disagree": 0}, "on_each_pair's_order": {"agree": 0, "disagree": 0, "too_close_to_tell": 3}, "mean_difference": -0.0333, "mean_absolute_difference_as_percent_of_the_mean_size": 60.2, "mean_absolute_difference_in_changes_between_members_as_percent_of_their_mean_size": null}, "PBEsol against r²SCAN+rVV10": {"on_each_member's_sign": {"agree": 3, "disagree": 0}, "on_each_pair's_order": {"agree": 0, "disagree": 0, "too_close_to_tell": 3}, "mean_difference": -0.0837, "mean_absolute_difference_as_percent_of_the_mean_size": 151.2, "mean_absolute_difference_in_changes_between_members_as_percent_of_their_mean_size": null}, "LDA against r²SCAN+rVV10": {"on_each_member's_sign": {"agree": 3, "disagree": 0}, "on_each_pair's_order": {"agree": 0, "disagree": 0, "too_close_to_tell": 3}, "mean_difference": -0.341, "mean_absolute_difference_as_percent_of_the_mean_size": 616.9, "mean_absolute_difference_in_changes_between_members_as_percent_of_their_mean_size": null}, "one-shot HSE06 against r²SCAN+rVV10": {"on_each_member's_sign": {"agree": 0, "disagree": 3}, "on_each_pair's_order": {"agree": 0, "disagree": 0, "too_close_to_tell": 3}, "mean_difference": 0.0893, "mean_absolute_difference_as_percent_of_the_mean_size": 161.4, "mean_absolute_difference_in_changes_between_members_as_percent_of_their_mean_size": null}, "HSE06 against r²SCAN+rVV10": {"on_each_member's_sign": {"agree": 0, "disagree": 3}, "on_each_pair's_order": {"agree": 0, "disagree": 0, "too_close_to_tell": 3}, "mean_difference": 0.084, "mean_absolute_difference_as_percent_of_the_mean_size": 151.8, "mean_absolute_difference_in_changes_between_members_as_percent_of_their_mean_size": null}}}, {"quantity": "the film's energy over the compound's usual crystal, against free H2O at 0 K, in meV per cation", "methods_and_checks": ["Single points, in VASP unless another code is named, on r²SCAN+rVV10 structures that the learned potential PET-MAD searched, at 0 K with static nuclei. One-shot HSE06 is HSE06's energy and levels on r²SCAN+rVV10's orbitals, without self-consistency. r²SCAN+rVV10's adsorption energies of water, with no vibrations, against 10 heats measured on oxides' powders: 39% off on average (our mark is 25%), and 10 are too large in size; the changes between them are 59% off (mark 50%), and 26 of 33 go the right way. This missed our marks. r²SCAN+rVV10's adsorption energies of water and ammonia, with no vibrations, against 6 from thermal desorption off single faces of TiO2 and MgO: 24% off on average (our mark is 25%), and 5 are too large in size; the changes between them are 40% off (mark 50%), and 6 of 6 go the right way. This met our marks. r²SCAN+rVV10's surface energies with water, against 7 measured on powders: 62% off on average (our mark is 25%), and 0 are too large in size; the changes between them are 92% off (mark 50%), and 13 of 17 go the right way. This missed our marks. A search with twice the effort, from another seed, found a lower form, by over 0.02 J/m², in 3 of 34 films with an ending or moved ions that keep their phase. The largest gain was 0.09 J/m², or 8% of their mean surface energy. The records give the forms so found, but a film with no such start may have missed as much."], "members": [{"member": "HfO2", "note": "The bare film that its change counts from is only metastable, 0.49 J/m² over one that has left the phase, in r²SCAN+rVV10.", "r²SCAN+rVV10": -38.2, "r²SCAN": -68.1, "PBEsol": -116.4, "LDA": -334.8, "one-shot HSE06": 32.7, "HSE06": 28.3}, {"member": "ZrO2", "note": "The bare film that its change counts from is only metastable, 0.43 J/m² over one that has left the phase, in r²SCAN+rVV10.", "r²SCAN+rVV10": -52.6, "r²SCAN": -78.0, "PBEsol": -113.5, "LDA": -323.1, "one-shot HSE06": 24.3, "HSE06": 19.9}, {"member": "Hf0.5Zr0.5O2", "note": "The bare film that its change counts from is only metastable, 0.45 J/m² over one that has left the phase, in r²SCAN+rVV10.", "r²SCAN+rVV10": -46.5, "r²SCAN": -74.2, "PBEsol": -115.7, "LDA": -329.6, "one-shot HSE06": 27.4, "HSE06": 23.0}], "agreement": {"margin": 3.0, "all methods": {"on_each_member's_sign": {"agree": 0, "disagree": 3}, "on_each_pair's_order": {"agree": 0, "disagree": 3}}, "r²SCAN against r²SCAN+rVV10": {"on_each_member's_sign": {"agree": 3, "disagree": 0}, "on_each_pair's_order": {"agree": 3, "disagree": 0}, "mean_difference": -27.7, "mean_absolute_difference_as_percent_of_the_mean_size": 60.5, "mean_absolute_difference_in_changes_between_members_as_percent_of_their_mean_size": 31.2}, "PBEsol against r²SCAN+rVV10": {"on_each_member's_sign": {"agree": 3, "disagree": 0}, "on_each_pair's_order": {"agree": 0, "disagree": 0, "too_close_to_tell": 3}, "mean_difference": -69.4, "mean_absolute_difference_as_percent_of_the_mean_size": 151.7, "mean_absolute_difference_in_changes_between_members_as_percent_of_their_mean_size": 120.1}, "LDA against r²SCAN+rVV10": {"on_each_member's_sign": {"agree": 3, "disagree": 0}, "on_each_pair's_order": {"agree": 0, "disagree": 3}, "mean_difference": -283.0, "mean_absolute_difference_as_percent_of_the_mean_size": 619.2, "mean_absolute_difference_in_changes_between_members_as_percent_of_their_mean_size": 181.3}, "one-shot HSE06 against r²SCAN+rVV10": {"on_each_member's_sign": {"agree": 0, "disagree": 3}, "on_each_pair's_order": {"agree": 3, "disagree": 0}, "mean_difference": 73.9, "mean_absolute_difference_as_percent_of_the_mean_size": 161.5, "mean_absolute_difference_in_changes_between_members_as_percent_of_their_mean_size": 41.7}, "HSE06 against r²SCAN+rVV10": {"on_each_member's_sign": {"agree": 0, "disagree": 3}, "on_each_pair's_order": {"agree": 3, "disagree": 0}, "mean_difference": 69.5, "mean_absolute_difference_as_percent_of_the_mean_size": 151.9, "mean_absolute_difference_in_changes_between_members_as_percent_of_their_mean_size": 41.7}}}, {"quantity": "the film's gap, in eV", "methods_and_checks": ["Single points, in VASP unless another code is named, on r²SCAN+rVV10 structures that the learned potential PET-MAD searched, at 0 K with static nuclei. One-shot HSE06 is HSE06's energy and levels on r²SCAN+rVV10's orbitals, without self-consistency. The crystals' ionisation energies in HSE06, one-shot or self-consistent, against 9 from photoemission on oxides and GaN: 7% off on average (our mark is 10%), and 3 are too large in size; the changes between them are 71% off (mark 50%), and 24 of 27 go the right way. This missed our marks. A search with twice the effort, from another seed, found a lower form, by over 0.02 J/m², in 3 of 34 films with an ending or moved ions that keep their phase. The largest gain was 0.09 J/m², or 8% of their mean surface energy. The records give the forms so found, but a film with no such start may have missed as much. With hydrogen on the faces, the levels depend on which of several nearly tied arrangements is lowest. In 33 of our first 94 watered films with several forms, those within 0.1 eV of each other differed by over 0.5 eV in the vacuum's step, and by up to 1.9 eV, or 30% of an ionisation energy. One-shot gaps are wider than self-consistent ones by 10% in TiO2, 32% in CeO2, and within 5% of them in our other compounds that had both."], "members": [{"member": "HfO2", "note": "The bare film that its change counts from is only metastable, 0.49 J/m² over one that has left the phase, in r²SCAN+rVV10.", "r²SCAN+rVV10": 4.92, "one-shot HSE06": 6.17, "HSE06": 6.08}, {"member": "ZrO2", "note": "The bare film that its change counts from is only metastable, 0.43 J/m² over one that has left the phase, in r²SCAN+rVV10.", "r²SCAN+rVV10": 4.42, "one-shot HSE06": 5.64, "HSE06": 5.56}, {"member": "Hf0.5Zr0.5O2", "note": "The bare film that its change counts from is only metastable, 0.45 J/m² over one that has left the phase, in r²SCAN+rVV10.", "r²SCAN+rVV10": 4.62, "one-shot HSE06": 5.86, "HSE06": 5.77}], "agreement": {"margin": 0.05, "all methods": {"on_each_member's_sign": {"agree": 3, "disagree": 0}, "on_each_pair's_order": {"agree": 3, "disagree": 0}}, "one-shot HSE06 against r²SCAN+rVV10": {"on_each_member's_sign": {"agree": 3, "disagree": 0}, "on_each_pair's_order": {"agree": 3, "disagree": 0}, "mean_difference": 1.24, "mean_absolute_difference_as_percent_of_the_mean_size": 26.6, "mean_absolute_difference_in_changes_between_members_as_percent_of_their_mean_size": 6.0}, "HSE06 against r²SCAN+rVV10": {"on_each_member's_sign": {"agree": 3, "disagree": 0}, "on_each_pair's_order": {"agree": 3, "disagree": 0}, "mean_difference": 1.15, "mean_absolute_difference_as_percent_of_the_mean_size": 24.7, "mean_absolute_difference_in_changes_between_members_as_percent_of_their_mean_size": 4.0}}}, {"quantity": "the crystal's ionisation energy through the film's faces, as their mean, in eV", "methods_and_checks": ["Single points, in VASP unless another code is named, on r²SCAN+rVV10 structures that the learned potential PET-MAD searched, at 0 K with static nuclei. One-shot HSE06 is HSE06's energy and levels on r²SCAN+rVV10's orbitals, without self-consistency. The crystals' ionisation energies in HSE06, one-shot or self-consistent, against 9 from photoemission on oxides and GaN: 7% off on average (our mark is 10%), and 3 are too large in size; the changes between them are 71% off (mark 50%), and 24 of 27 go the right way. This missed our marks. A search with twice the effort, from another seed, found a lower form, by over 0.02 J/m², in 3 of 34 films with an ending or moved ions that keep their phase. The largest gain was 0.09 J/m², or 8% of their mean surface energy. The records give the forms so found, but a film with no such start may have missed as much. With hydrogen on the faces, the levels depend on which of several nearly tied arrangements is lowest. In 33 of our first 94 watered films with several forms, those within 0.1 eV of each other differed by over 0.5 eV in the vacuum's step, and by up to 1.9 eV, or 30% of an ionisation energy. One-shot gaps are wider than self-consistent ones by 10% in TiO2, 32% in CeO2, and within 5% of them in our other compounds that had both."], "members": [{"member": "HfO2", "note": "The bare film that its change counts from is only metastable, 0.49 J/m² over one that has left the phase, in r²SCAN+rVV10.", "r²SCAN+rVV10": 6.3, "one-shot HSE06": 7.03, "HSE06": 7.01}, {"member": "ZrO2", "note": "The bare film that its change counts from is only metastable, 0.43 J/m² over one that has left the phase, in r²SCAN+rVV10.", "r²SCAN+rVV10": 6.38, "one-shot HSE06": 7.12, "HSE06": 7.1}, {"member": "Hf0.5Zr0.5O2", "note": "The bare film that its change counts from is only metastable, 0.45 J/m² over one that has left the phase, in r²SCAN+rVV10.", "r²SCAN+rVV10": 6.34, "one-shot HSE06": 7.07, "HSE06": 7.05}], "agreement": {"margin": 0.05, "all methods": {"on_each_member's_sign": {"agree": 3, "disagree": 0}, "on_each_pair's_order": {"agree": 1, "disagree": 0, "too_close_to_tell": 2}}, "one-shot HSE06 against r²SCAN+rVV10": {"on_each_member's_sign": {"agree": 3, "disagree": 0}, "on_each_pair's_order": {"agree": 1, "disagree": 0, "too_close_to_tell": 2}, "mean_difference": 0.733, "mean_absolute_difference_as_percent_of_the_mean_size": 11.6, "mean_absolute_difference_in_changes_between_members_as_percent_of_their_mean_size": 12.5}, "HSE06 against r²SCAN+rVV10": {"on_each_member's_sign": {"agree": 3, "disagree": 0}, "on_each_pair's_order": {"agree": 1, "disagree": 0, "too_close_to_tell": 2}, "mean_difference": 0.713, "mean_absolute_difference_as_percent_of_the_mean_size": 11.3, "mean_absolute_difference_in_changes_between_members_as_percent_of_their_mean_size": 12.5}}}, {"quantity": "the energy of the change from the bare film, against free H2O at 0 K, in eV for each (H2O taken up)", "methods_and_checks": ["Single points, in VASP unless another code is named, on r²SCAN+rVV10 structures that the learned potential PET-MAD searched, at 0 K with static nuclei. One-shot HSE06 is HSE06's energy and levels on r²SCAN+rVV10's orbitals, without self-consistency. r²SCAN+rVV10's adsorption energies of water, with no vibrations, against 10 heats measured on oxides' powders: 39% off on average (our mark is 25%), and 10 are too large in size; the changes between them are 59% off (mark 50%), and 26 of 33 go the right way. This missed our marks. r²SCAN+rVV10's adsorption energies of water and ammonia, with no vibrations, against 6 from thermal desorption off single faces of TiO2 and MgO: 24% off on average (our mark is 25%), and 5 are too large in size; the changes between them are 40% off (mark 50%), and 6 of 6 go the right way. This met our marks. r²SCAN+rVV10's surface energies with water, against 7 measured on powders: 62% off on average (our mark is 25%), and 0 are too large in size; the changes between them are 92% off (mark 50%), and 13 of 17 go the right way. This missed our marks. A search with twice the effort, from another seed, found a lower form, by over 0.02 J/m², in 3 of 34 films with an ending or moved ions that keep their phase. The largest gain was 0.09 J/m², or 8% of their mean surface energy. The records give the forms so found, but a film with no such start may have missed as much."], "members": [{"member": "HfO2", "note": "The bare film that its change counts from is only metastable, 0.49 J/m² over one that has left the phase, in r²SCAN+rVV10.", "r²SCAN+rVV10": -1.885, "r²SCAN": -1.722, "PBEsol": -1.683, "LDA": -2.119, "one-shot HSE06": -1.499, "HSE06": -1.499}, {"member": "ZrO2", "note": "The bare film that its change counts from is only metastable, 0.43 J/m² over one that has left the phase, in r²SCAN+rVV10.", "r²SCAN+rVV10": -1.746, "r²SCAN": -1.592, "PBEsol": -1.56, "LDA": -1.991, "one-shot HSE06": -1.398, "HSE06": -1.402}, {"member": "Hf0.5Zr0.5O2", "note": "The bare film that its change counts from is only metastable, 0.45 J/m² over one that has left the phase, in r²SCAN+rVV10.", "r²SCAN+rVV10": -1.808, "r²SCAN": -1.65, "PBEsol": -1.619, "LDA": -2.05, "one-shot HSE06": -1.444, "HSE06": -1.446}], "agreement": {"margin": 0.03, "all methods": {"on_each_member's_sign": {"agree": 3, "disagree": 0}, "on_each_pair's_order": {"agree": 3, "disagree": 0}}, "r²SCAN against r²SCAN+rVV10": {"on_each_member's_sign": {"agree": 3, "disagree": 0}, "on_each_pair's_order": {"agree": 3, "disagree": 0}, "mean_difference": 0.158, "mean_absolute_difference_as_percent_of_the_mean_size": 8.7, "mean_absolute_difference_in_changes_between_members_as_percent_of_their_mean_size": 6.5}, "PBEsol against r²SCAN+rVV10": {"on_each_member's_sign": {"agree": 3, "disagree": 0}, "on_each_pair's_order": {"agree": 3, "disagree": 0}, "mean_difference": 0.192, "mean_absolute_difference_as_percent_of_the_mean_size": 10.6, "mean_absolute_difference_in_changes_between_members_as_percent_of_their_mean_size": 11.5}, "LDA against r²SCAN+rVV10": {"on_each_member's_sign": {"agree": 3, "disagree": 0}, "on_each_pair's_order": {"agree": 3, "disagree": 0}, "mean_difference": -0.24, "mean_absolute_difference_as_percent_of_the_mean_size": 13.3, "mean_absolute_difference_in_changes_between_members_as_percent_of_their_mean_size": 7.9}, "one-shot HSE06 against r²SCAN+rVV10": {"on_each_member's_sign": {"agree": 3, "disagree": 0}, "on_each_pair's_order": {"agree": 3, "disagree": 0}, "mean_difference": 0.366, "mean_absolute_difference_as_percent_of_the_mean_size": 20.2, "mean_absolute_difference_in_changes_between_members_as_percent_of_their_mean_size": 27.3}, "HSE06 against r²SCAN+rVV10": {"on_each_member's_sign": {"agree": 3, "disagree": 0}, "on_each_pair's_order": {"agree": 3, "disagree": 0}, "mean_difference": 0.364, "mean_absolute_difference_as_percent_of_the_mean_size": 20.1, "mean_absolute_difference_in_changes_between_members_as_percent_of_their_mean_size": 30.2}}}, {"quantity": "the mean surface stress, in N/m", "methods_and_checks": ["Single points, in VASP unless another code is named, on r²SCAN+rVV10 structures that the learned potential PET-MAD searched, at 0 K with static nuclei. One-shot HSE06 is HSE06's energy and levels on r²SCAN+rVV10's orbitals, without self-consistency. It hasn't been checked against measurements. A search with twice the effort, from another seed, found a lower form, by over 0.02 J/m², in 3 of 34 films with an ending or moved ions that keep their phase. The largest gain was 0.09 J/m², or 8% of their mean surface energy. The records give the forms so found, but a film with no such start may have missed as much."], "members": [{"member": "HfO2", "note": "The bare film that its change counts from is only metastable, 0.49 J/m² over one that has left the phase, in r²SCAN+rVV10.", "r²SCAN+rVV10": 0.77}, {"member": "ZrO2", "note": "The bare film that its change counts from is only metastable, 0.43 J/m² over one that has left the phase, in r²SCAN+rVV10.", "r²SCAN+rVV10": 0.71}, {"member": "Hf0.5Zr0.5O2", "note": "The bare film that its change counts from is only metastable, 0.45 J/m² over one that has left the phase, in r²SCAN+rVV10.", "r²SCAN+rVV10": 0.73}]}]}